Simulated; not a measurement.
{"title": "On MgCl₂(10-14), one Mg atom takes 2 CNCH₃", "sort": "ligand addition", "process": "A model of a step in thermal atomic layer etching. Materials and reagents are varied systematically, so this pair needn't be a known or workable etch.", "surface": "MgCl₂(10-14). The reacting atom is one of the top Mg atoms, chosen for its low coordination. It starts with 5 Cl as neighbours, of which no Cl is terminal.", "notation": "Each energy is that of its equation's right side less the left, so it's negative where energy is released. What isn't in square brackets is a gas.", "series": [{"series": "On chlorides, heavier halides and chlorinated surfaces, a metal atom takes 2 CNCH₃", "what_changes": "the surface", "here": "MgCl₂(10-14)"}, {"series": "On the (10-14) face of a dichloride of the CdCl₂ type, a metal atom takes 2 CNCH₃", "what_changes": "the compound", "here": "MgCl₂"}, {"series": "On MgCl₂(10-14), one Mg atom takes 2 of a neutral base", "what_changes": "the ligand", "here": "CNCH₃"}, {"series": "On MgCl₂(10-14), one Mg atom takes one CNCH₃ after another", "what_changes": "their number", "here": 2}], "method": {"slab": "The slab was cut from the crystal, at r²SCAN+rVV10's lattice, as a stoichiometric and nonpolar one whose ending the learned potential PET-MAD chose. Both its sides were relaxed in r²SCAN+rVV10 before its lowest atoms were held. For this record DFT relaxed all but the 18 held atoms of the slab's 72 (Mg₂₄Cl₄₈), in a periodic cell of 13.03 by 13.03 Å at 113° (1.56 nm²) that is 27.5 Å high.", "dft": "Plane-wave PAW DFT in our DFT code, with a cutoff of 570 eV (around which the plane waves fade out), the Γ point alone, Gaussian smearing of 0.02 eV and a dipole correction. Each gas is one molecule in a box, at the same cutoff. Structures were converged on r²SCAN+rVV10's own forces, to 0.03 eV/Å unless a doubt says otherwise, by our optimiser, in which a learned potential only chooses the next point. Each energy is then a single point with a search for lower electronic states, magnetic ones included. The values in HSE06-D3(BJ), rev-vdW-DF2, RPBE and ωB97M-V are such single points on r²SCAN+rVV10's structures, and not those methods' own minima or saddles. RPBE has no dispersion term, so can put a state that dispersion binds, as it does a large adsorbed molecule, far too high.", "search": "Each changed surface was searched with the potential PET-MAD-S 1.6, learned from r²SCAN without spin, with D3(BJ) added, in 144 to 528 relaxations from random starts, short hot dynamics, ligands placed anew and hops of anions. Only forms in which every ligand is whole and bonded to the reacting atom, and no other metal atom has moved by over 1.6 Å, were counted. Those counts include a deeper search, from new starts and with more moves of anions, for the surface with 2 CNCH₃ on its Mg atom and the surface without its Mg atom and 2 Cl. The vacancy was also searched without the limit on moves, which gained 0.1 eV at most. Molecules' shapes and spins were searched with the learned potential OrbMol-v2. DFT relaxed the lowest one or few of each, and its own lowest is given. A lower form may exist.", "crystal": "The bulk crystal is MgCl₂ in the space group R-3m, relaxed in r²SCAN+rVV10, with a 7×7×7 mesh of k-points."}, "known_errors": ["This sort of step hasn't been checked against measurements on surfaces.", "A search with twice the effort and another seed led DFT to a form of one of the changed surfaces over 0.1 eV lower in 11 of 46 repeated cases (by up to 1.33 eV). Those repeats were made without any deeper search. On halides, slabs with 1.5 to 2.1 times the atoms changed 12 cases' energies by 0.076 eV on average (2.1% of their mean size), and by at most 0.22. VASP, on the same structures and where it found the same total moments, changed 26 cases' energies by 0.035 eV on average (1.3% of their mean size), and by at most 0.18. A finer k-mesh changed 24 cases' energies by 0.007 eV on average (0.2% of their mean size), and by at most 0.08.", "With two or more ligands on the atom, one search alone can miss a far lower form. ", "Molecules and crystals passed our check of the changes between like cases, against measured or tabulated enthalpies, which include the vibrations that these energies lack. r²SCAN+rVV10's mean errors, with their shares of the enthalpies' mean size, were 0.17 eV (5%) for 19 sublimations of halides, 0.10 eV (9%) for 13 gaseous dimers and adducts, 0.31 eV (33%) for 9 gas reactions that each exchange two to four F for Cl (half of it from InF₃ alone) and 0.33 eV (35%) for 4 reactions that form gaseous acetylacetonates. In the first two groups its values mostly lie above the enthalpies. On r²SCAN+rVV10's structures the four shares were 4, 8, 50 and 52% in HSE06-D3(BJ); 11, 10, 39 and 46% in rev-vdW-DF2; 43, 42, 41 and 53% in RPBE; 4, 5, 35 and 24% in ωB97M-V.", "Energies are electronic ones, extrapolated to no smearing, with no zero-point, thermal or entropy terms and no spin–orbit coupling. They hold for this slab and coverage, and the slab's size wasn't varied for this case.", "These are differences between minima. No barrier was calculated, nor any decomposition of the ligands, and each gas is the one written molecule, though some would condense or form larger ones."], "values": [{"quantity": "energy to take up the last ligand", "definition": "[the surface with 1 CNCH₃ on its Mg atom] + CNCH₃ → [the surface with 2 CNCH₃ on its Mg atom]", "eV": {"r²SCAN+rVV10": -0.53, "HSE06-D3(BJ)": -0.52, "rev-vdW-DF2": -0.44, "RPBE": 0.17, "ωB97M-V": -0.52}, "agreement": "The 4 methods with dispersion agree on the sign, and span 0.09 eV, or 17% of r²SCAN+rVV10's value. RPBE, without dispersion, has the opposite sign to r²SCAN+rVV10."}, {"quantity": "energy for the atom to leave with its ligands", "definition": "[the surface with 2 CNCH₃ on its Mg atom] → [the surface without its Mg atom and 2 Cl] + MgCl₂(CNCH₃)₂", "eV": {"r²SCAN+rVV10": 2.85, "HSE06-D3(BJ)": 2.97, "rev-vdW-DF2": 2.56, "RPBE": 0.84, "ωB97M-V": 2.95}, "agreement": "The 4 methods with dispersion agree on the sign, and span 0.41 eV, or 14% of r²SCAN+rVV10's value. RPBE, without dispersion, has the same sign as r²SCAN+rVV10."}, {"quantity": "energy for the atom to leave as its plain halide", "definition": "[the starting surface] → [the surface without its Mg atom and 2 Cl] + MgCl₂", "eV": {"r²SCAN+rVV10": 3.39, "HSE06-D3(BJ)": 3.48, "rev-vdW-DF2": 3.07, "RPBE": 1.98, "ωB97M-V": 3.39}, "agreement": "The 4 methods with dispersion agree on the sign, and span 0.41 eV, or 12% of r²SCAN+rVV10's value. RPBE, without dispersion, has the same sign as r²SCAN+rVV10."}, {"quantity": "energy of the whole removal from this site", "definition": "[the starting surface] + 2 CNCH₃ → [the surface without its Mg atom and 2 Cl] + MgCl₂(CNCH₃)₂", "eV": {"r²SCAN+rVV10": 1.44, "HSE06-D3(BJ)": 1.57, "rev-vdW-DF2": 1.28, "RPBE": 0.48, "ωB97M-V": 1.59}, "agreement": "The 4 methods with dispersion agree on the sign, and span 0.31 eV, or 22% of r²SCAN+rVV10's value. RPBE, without dispersion, has the same sign as r²SCAN+rVV10."}, {"quantity": "energy of the whole removal from the bulk crystal", "definition": "[one Mg atom's share of the bulk crystal] + 2 CNCH₃ → MgCl₂(CNCH₃)₂", "eV": {"r²SCAN+rVV10": 0.76, "HSE06-D3(BJ)": 0.88, "rev-vdW-DF2": 0.63, "RPBE": 0.02, "ωB97M-V": 0.9}, "agreement": "The 4 methods with dispersion agree on the sign, and span 0.27 eV, or 36% of r²SCAN+rVV10's value."}], "notes": ["In the search for the surface with 2 CNCH₃ on its Mg atom, the learned potential met a form 0.31 eV below its own lowest, in which a ligand was no longer bonded to the reacting atom, and which DFT didn't calculate. That form was passed over, so the state may be metastable.", "With 2 CNCH₃, 1 of the surface's own Cl has gone to a new site, and that state's energy includes this, on which the methods can differ much."], "states": {"about": "All of these are r²SCAN+rVV10's, unless a key names another method. An atom's number is its place in the cell, and a bonded neighbour is any atom within about 1.3 times the sum of the covalent radii. A slab's gap and edges are those of the whole thin slab at its k-points, surface states and underside included, so they aren't the material's own. Where a molecule has no bound empty level, its LUMO is a state of its box. The dipole is the whole cell's, and is positive where its positive end is on top. Numbers differ from state to state. Positions are those of the reacting atom, its ligands and their bonded neighbours, or of the atoms around a vacancy, with the vacuum along +z.", "each": [{"state": "the starting surface", "formula": "Mg₂₄Cl₄₈", "bonded_neighbours_Å": {"Mg24": "Cl66 2.39, Cl61 2.39, Cl48 2.44, Cl58 2.56, Cl59 2.56"}, "bonds_that_tie_it_to_the_surface_Å": {"Mg24": [2.39, 2.39, 2.44, 2.56, 2.56]}, "bader_charges_e": {"Mg24": 1.74}, "gap_eV": {"r²SCAN+rVV10": 6.11, "HSE06-D3(BJ)": 6.69}, "band_edges_from_the_vacuum_eV": {"r²SCAN+rVV10": {"highest_filled": -7.84, "lowest_empty": -1.73}, "HSE06-D3(BJ)": {"highest_filled": -8.43, "lowest_empty": -1.74}}, "dipole_e_Å": 0.01, "positions_Å": "Mg24 9.83 1.74 13.87; Cl48 9.98 1.96 11.45; Cl58 9.31 4.24 13.98; Cl59 12.34 2.24 13.98; Cl61 10.53 -0.49 14.39; Cl66 7.51 1.51 14.39"}, {"state": "the surface with 1 CNCH₃ on its Mg atom", "formula": "Mg₂₄C₂H₃NCl₄₈", "other_starts_relaxed_by_dft_lie_higher_by_eV": [0.02], "bonded_neighbours_Å": {"Mg24": "C73 2.27, Cl66 2.41, Cl61 2.41, Cl48 2.57, Cl58 2.67, Cl59 2.68"}, "bonds_that_tie_it_to_the_surface_Å": {"Mg24": [2.41, 2.41, 2.57, 2.67, 2.68]}, "ligands'_bonds_to_metal_atoms_Å": ["CNCH₃: C73–Mg24 2.27"], "rise_from_its_starting_place_Å": 0.36, "bader_charges_e": {"Mg24": 1.74, "C73": 0.84, "sum over the ligands": 0.01}, "gap_eV": {"r²SCAN+rVV10": 5.82, "HSE06-D3(BJ)": 6.66}, "dipole_e_Å": 0.61}, {"state": "the surface with 2 CNCH₃ on its Mg atom", "formula": "Mg₂₄C₄H₆N₂Cl₄₈", "other_starts_relaxed_by_dft_lie_higher_by_eV": [0.32, 0.32, 0.33], "bonded_neighbours_Å": {"Mg24": "C73 2.24, C79 2.26, Cl61 2.42, Cl48 2.54, Cl59 2.55, Cl58 2.61"}, "bonds_that_tie_it_to_the_surface_Å": {"Mg24": [2.42, 2.54, 2.55, 2.61]}, "ligands'_bonds_to_metal_atoms_Å": ["CNCH₃: C73–Mg24 2.24", "CNCH₃: C79–Mg24 2.26"], "rise_from_its_starting_place_Å": 0.29, "bader_charges_e": {"Mg24": 1.74, "C73": 0.84, "C79": 0.81, "sum over the ligands": 0.0}, "gap_eV": {"r²SCAN+rVV10": 4.7, "HSE06-D3(BJ)": 5.75}, "band_edges_from_the_vacuum_eV": {"r²SCAN+rVV10": {"highest_filled": -6.24, "lowest_empty": -1.54}, "HSE06-D3(BJ)": {"highest_filled": -6.87, "lowest_empty": -1.13}}, "dipole_e_Å": 0.64, "positions_Å": "Mg24 10.02 1.76 14.16; Cl48 10.00 1.94 11.63; Cl58 9.37 4.29 14.03; Cl59 12.53 2.19 13.98; Cl61 10.61 -0.58 14.33; C73 10.19 2.32 16.32; N74 10.20 2.87 17.34; C75 10.08 3.65 18.51; H76 10.85 4.41 18.51; H77 9.09 4.11 18.50; H78 10.19 3.01 19.39; C79 7.84 1.29 14.53; N80 6.84 1.09 15.07; C81 5.67 0.92 15.84; H82 5.76 -0.01 16.40; H83 5.59 1.78 16.51; H84 4.80 0.88 15.18"}, {"state": "CNCH₃", "formula": "C₂H₃N", "bader_charges_e": {"C1": 0.94}}, {"state": "the surface without its Mg atom and 2 Cl", "formula": "Mg₂₃Cl₄₆", "bonded_neighbours_Å": {"Cl46": "Mg20 2.39, Mg17 2.39", "Cl63": "Mg23 2.30, Mg17 2.50", "Cl57": "Mg15 2.29, Mg20 2.50", "Mg17": "Cl46 2.39, Cl63 2.50, Cl49 2.51, Cl56 2.58, Cl44 2.59, Cl32 2.61", "Mg23": "Cl63 2.30, Cl62 2.34, Cl56 2.39, Cl54 2.40", "Mg15": "Cl57 2.29, Cl59 2.34, Cl47 2.39, Cl58 2.40", "Cl56": "Mg23 2.39, Mg14 2.50, Mg17 2.58", "Mg14": "Cl44 2.46, Cl31 2.47, Cl40 2.47, Cl56 2.50, Cl41 2.53, Cl54 2.54"}, "gap_eV": {"r²SCAN+rVV10": 5.61, "HSE06-D3(BJ)": 6.21}, "dipole_e_Å": 0.23, "positions_Å": "Mg14 6.40 6.47 11.41; Mg15 13.34 -0.01 13.90; Mg17 9.42 4.27 11.63; Mg23 6.79 4.21 13.86; Cl46 9.98 1.95 11.47; Cl56 6.86 4.01 11.48; Cl57 12.39 2.07 14.11; Cl63 9.07 4.16 14.10"}, {"state": "MgCl₂(CNCH₃)₂", "formula": "MgC₄H₆N₂Cl₂", "bonded_neighbours_Å": {"Mg1": "Cl2 2.25, Cl3 2.25, C10 2.26, C4 2.26"}, "bader_charges_e": {"Mg1": 1.72, "Cl2": -0.87, "Cl3": -0.87, "C4": 0.86, "C10": 0.86}, "homo_lumo_gap_eV": {"r²SCAN+rVV10": 4.16, "HSE06-D3(BJ)": 5.17}, "positions_Å": "Mg1 10.09 10.01 8.59; Cl2 8.87 9.97 6.71; Cl3 11.04 11.57 9.91; C4 8.86 8.79 10.03; N5 8.13 8.28 10.77; C6 7.22 7.68 11.67; H7 6.22 7.73 11.26; H8 7.25 8.21 12.62; H9 7.50 6.64 11.83; C10 11.81 8.62 8.14; N11 12.75 8.03 7.82; C12 13.91 7.32 7.43; H13 14.01 6.42 8.03; H14 13.83 7.05 6.38; H15 14.78 7.95 7.58"}, {"state": "MgCl₂", "formula": "MgCl₂", "bonded_neighbours_Å": {"Mg1": "Cl3 2.17, Cl2 2.17"}, "bader_charges_e": {"Mg1": 1.7, "Cl3": -0.85}}]}, "run_times": ["r²SCAN+rVV10 relaxation in our DFT code, with the learned potential PET-MAD choosing the steps, 9 runs (69 to 84 atoms): 32 to 133 s each on 16 vCPUs (AMD EPYC, Intel Xeon).", "r²SCAN+rVV10 single point in our DFT code, with a search for lower electronic states, 9 runs (69 to 84 atoms): 41 to 111 s each on 16 vCPUs (AMD EPYC, AMD EPYC 9755, Intel Xeon, Intel Xeon 6975P-C).", "search for low forms with the learned potential PET-MAD and D3(BJ), 7 runs (69 to 84 atoms): 631 to 2,111 s each on 16 vCPUs (AMD EPYC, Intel Xeon).", "search for low forms with the learned potential PET-MAD and D3(BJ) (72 atoms): 711 s on 32 vCPUs (AMD EPYC).", "rev-vdW-DF2 single point in our DFT code, with a search for lower electronic states, 5 runs (69 to 84 atoms): 30 to 185 s each on 16 vCPUs (AMD EPYC, AMD EPYC 9755, Intel Xeon).", "RPBE single point in our DFT code, with a search for lower electronic states, 5 runs (69 to 84 atoms): 20 to 41 s each on 16 vCPUs (AMD EPYC, AMD EPYC 9755, Intel Xeon).", "HSE06-D3(BJ) single point in our DFT code, with a search for lower electronic states, 3 runs (69 to 72 atoms): 12 to 16 s each on one H200.", "ωB97M-V single point in our DFT code, with a search for lower electronic states, 3 runs (69 to 72 atoms): 26 to 29 s each on one H200.", "HSE06-D3(BJ) single point in our DFT code, with a search for lower electronic states (78 atoms): 342 s on 16 vCPUs (AMD EPYC 9755).", "ωB97M-V single point in our DFT code, with a search for lower electronic states (78 atoms): 1,154 s on 16 vCPUs (AMD EPYC 9755).", "HSE06-D3(BJ) single point in our DFT code, with a search for lower electronic states (84 atoms): 19 s on one H100.", "ωB97M-V single point in our DFT code, with a search for lower electronic states (84 atoms): 43 s on one H100.", "search for a molecule's low forms with the learned potential OrbMol-v2, 3 runs (3 to 15 atoms): 8 to 52 s each on 8 vCPUs (AMD EPYC).", "r²SCAN+rVV10 relaxation of a molecule in our DFT code, with the learned potential OrbMol-v2 choosing the steps, 3 runs (3 to 15 atoms): 14 to 47 s each on 16 vCPUs (AMD EPYC, Intel Xeon).", "r²SCAN+rVV10 single point of a molecule in our DFT code, with a search for lower electronic states, 2 runs (3 to 6 atoms): 36 to 38 s each on 8 vCPUs (AMD EPYC).", "rev-vdW-DF2 single point of a molecule in our DFT code, with a search for lower electronic states, 2 runs (3 to 6 atoms): 24 to 28 s each on 8 vCPUs (AMD EPYC).", "RPBE single point of a molecule in our DFT code, with a search for lower electronic states, 2 runs (3 to 6 atoms): 12 to 14 s each on 8 vCPUs (AMD EPYC).", "HSE06-D3(BJ) single point of a molecule in our DFT code, with a search for lower electronic states, 2 runs (3 to 6 atoms): 25 to 60 s each on 8 vCPUs (AMD EPYC).", "a run of our DFT code that needed more memory (6 atoms): 106 s on 8 vCPUs (AMD EPYC).", "ωB97M-V single point of a molecule in our DFT code, with a search for lower electronic states (6 atoms): 123 s on 16 vCPUs (AMD EPYC).", "r²SCAN+rVV10 single point of a molecule in our DFT code, with a search for lower electronic states (15 atoms): 80 s on 16 vCPUs (AMD EPYC 9755).", "rev-vdW-DF2 single point of a molecule in our DFT code, with a search for lower electronic states (15 atoms): 47 s on 16 vCPUs (Intel Xeon 6975P-C).", "RPBE single point of a molecule in our DFT code, with a search for lower electronic states (15 atoms): 31 s on 16 vCPUs (AMD EPYC 9755).", "HSE06-D3(BJ) single point of a molecule in our DFT code, with a search for lower electronic states (15 atoms): 14 s on one H100.", "ωB97M-V single point of a molecule in our DFT code, with a search for lower electronic states (15 atoms): 26 s on one H100.", "ωB97M-V single point of a molecule in our DFT code, with a search for lower electronic states (3 atoms): 52 s on 8 vCPUs (AMD EPYC).", "r²SCAN+rVV10 single point of the bulk crystal in our DFT code, with a search for lower electronic states (3 atoms): 4 s on 16 vCPUs (AMD EPYC).", "rev-vdW-DF2 single point of the bulk crystal in our DFT code, with a search for lower electronic states (3 atoms): 4 s on 16 vCPUs (AMD EPYC).", "RPBE single point of the bulk crystal in our DFT code, with a search for lower electronic states (3 atoms): 4 s on 16 vCPUs (AMD EPYC).", "HSE06-D3(BJ) single point of the bulk crystal in our DFT code, with a search for lower electronic states (3 atoms): 69 s on 16 vCPUs (AMD EPYC).", "ωB97M-V single point of the bulk crystal in our DFT code, with a search for lower electronic states (3 atoms): 16 s on one H200."]}